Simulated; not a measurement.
{"series": "CH2NHC* → CHNHC* + H*, on the clean faces of conductors", "what_changes": "the face", "about": "These values are gathered from the members' own records, and the series may have further members that aren't given here. A pair of members is compared in the methods that have both. The methods disagree on it if two put it in opposite orders, each by more than any stated margin, and it's otherwise too close to tell if one is within that margin. Signs are counted likewise. A percentage is null where the mean size is within the margin. Agreement between methods doesn't show that they're right.", "quantities": [{"quantity": "the reaction's energy, in eV", "methods_and_checks": ["Plane-wave PAW DFT. rev-vdW-DF2 made the structures and vibrations, from starts that learned potentials proposed, and r²SCAN+rVV10, optB88-vdW and RPBE are single points on those structures. optB88-vdW is close kin to rev-vdW-DF2, so their agreement shows little, and RPBE has no dispersion, so it binds large fragments too weakly. A star marks what is adsorbed. Each fragment is alone in its cell on a clean face, where a film that grows is crowded and rough. Energies are electronic, with no zero-point energy unless they say so. Against 9 binding energies of H, O and small molecules on Ru, Rh and Ir, derived from measurements, the mean absolute error was 0.33 eV (29% of the mean size) in rev-vdW-DF2, 0.49 (43%) in r²SCAN+rVV10, 0.33 (29%) in optB88-vdW and 0.29 (25%) in RPBE. In rev-vdW-DF2, all of them were too strong. RPBE's error is mostly that of NH₃ and two alkanes, which it binds too weakly or not at all. In rev-vdW-DF2, 7 differences between them of over 0.2 eV (0.61 on average) were 25% off, and 100% had the right sign. So rev-vdW-DF2 missed our pass mark (0.2 eV and 25%, with differences under 50% off and 85% right in sign). Trends between faces are barely tested. No measured case had a halogen, a precursor or a large ligand, or was on Mo or a compound."], "members": [{"member": "CoSi₂(110)", "rev-vdW-DF2": 0.04, "r²SCAN+rVV10": -0.1, "optB88-vdW": 0.13, "RPBE": 0.2}, {"member": "Ir(111)", "rev-vdW-DF2": 0.14, "r²SCAN+rVV10": 0.14, "optB88-vdW": 0.15, "RPBE": 0.05}, {"member": "Ni(111)", "rev-vdW-DF2": 0.11, "r²SCAN+rVV10": 0.16, "optB88-vdW": 0.2, "RPBE": 0.25}, {"member": "Ru(10-11)", "rev-vdW-DF2": -0.29, "r²SCAN+rVV10": -0.37, "optB88-vdW": -0.16, "RPBE": -0.17}], "agreement": {"margin": 0.05, "all methods but RPBE": {"on_each_member's_sign": {"agree": 3, "disagree": 1}, "on_each_pair's_order": {"agree": 4, "disagree": 0, "too_close_to_tell": 2}}, "all methods": {"on_each_member's_sign": {"agree": 2, "disagree": 1, "too_close_to_tell": 1}, "on_each_pair's_order": {"agree": 3, "disagree": 1, "too_close_to_tell": 2}}, "r²SCAN+rVV10 against rev-vdW-DF2": {"on_each_member's_sign": {"agree": 3, "disagree": 0, "too_close_to_tell": 1}, "on_each_pair's_order": {"agree": 5, "disagree": 0, "too_close_to_tell": 1}, "mean_difference": -0.0425, "mean_absolute_difference_as_percent_of_the_mean_size": 46.6, "mean_absolute_difference_in_changes_between_members_as_percent_of_their_mean_size": 47.8}, "optB88-vdW against rev-vdW-DF2": {"on_each_member's_sign": {"agree": 3, "disagree": 0, "too_close_to_tell": 1}, "on_each_pair's_order": {"agree": 4, "disagree": 0, "too_close_to_tell": 2}, "mean_difference": 0.08, "mean_absolute_difference_as_percent_of_the_mean_size": 55.2, "mean_absolute_difference_in_changes_between_members_as_percent_of_their_mean_size": 26.5}, "RPBE against rev-vdW-DF2": {"on_each_member's_sign": {"agree": 2, "disagree": 0, "too_close_to_tell": 2}, "on_each_pair's_order": {"agree": 3, "disagree": 1, "too_close_to_tell": 2}, "mean_difference": 0.0825, "mean_absolute_difference_as_percent_of_the_mean_size": 87.9, "mean_absolute_difference_in_changes_between_members_as_percent_of_their_mean_size": 56.6}}}, {"quantity": "the barrier, as the rise from the reactants to the highest of them, the top and the products, in eV", "methods_and_checks": ["Plane-wave PAW DFT. rev-vdW-DF2 made the structures and vibrations, from starts that learned potentials proposed, and r²SCAN+rVV10, optB88-vdW and RPBE are single points on those structures. optB88-vdW is close kin to rev-vdW-DF2, so their agreement shows little, and RPBE has no dispersion, so it binds large fragments too weakly. A star marks what is adsorbed. Each fragment is alone in its cell on a clean face, where a film that grows is crowded and rough. Energies are electronic, with no zero-point energy unless they say so. Against 15 barriers of small molecules on Ru, Rh, Ir and NiAl, derived from measurements (three are those of functionals that match molecular beams, one of them RPBE), the mean absolute error was 0.41 eV (46% of the mean size) in rev-vdW-DF2, 0.50 (55%) in r²SCAN+rVV10, 0.35 (39%) in optB88-vdW and 0.16 (18%) in RPBE. On average rev-vdW-DF2 put the 7 from the gas 0.56 eV (77%) too low, the 5 splittings on the surface 0.29 eV (31%) too low and the 3 recombinations 0.28 eV (22%) too high. In rev-vdW-DF2, 29 differences between them of over 0.2 eV (0.87 on average) were 58% off, and 86% had the right sign. So rev-vdW-DF2 missed our pass mark (0.2 eV and 25%, with differences under 50% off and 85% right in sign). RPBE met it. Trends between faces are barely tested. No measured case had a halogen, a precursor or a large ligand, or was on Mo or a silicide."], "members": [{"member": "CoSi₂(110)", "rev-vdW-DF2": 0.53, "r²SCAN+rVV10": 0.46, "optB88-vdW": 0.63, "RPBE": 0.71}, {"member": "Ir(111)", "rev-vdW-DF2": 0.77, "r²SCAN+rVV10": 0.82, "optB88-vdW": 0.82, "RPBE": 0.75}, {"member": "Ni(111)", "rev-vdW-DF2": 0.72, "r²SCAN+rVV10": 0.75, "optB88-vdW": 0.83, "RPBE": 0.86}, {"member": "Ru(10-11)", "rev-vdW-DF2": 0.38, "r²SCAN+rVV10": 0.35, "optB88-vdW": 0.5, "RPBE": 0.49}], "agreement": {"margin": 0.05, "all methods but RPBE": {"on_each_member's_sign": {"agree": 4, "disagree": 0}, "on_each_pair's_order": {"agree": 5, "disagree": 0, "too_close_to_tell": 1}}, "all methods": {"on_each_member's_sign": {"agree": 4, "disagree": 0}, "on_each_pair's_order": {"agree": 4, "disagree": 1, "too_close_to_tell": 1}}, "r²SCAN+rVV10 against rev-vdW-DF2": {"on_each_member's_sign": {"agree": 4, "disagree": 0}, "on_each_pair's_order": {"agree": 5, "disagree": 0, "too_close_to_tell": 1}, "mean_difference": -0.005, "mean_absolute_difference_as_percent_of_the_mean_size": 7.5, "mean_absolute_difference_in_changes_between_members_as_percent_of_their_mean_size": 30.9}, "optB88-vdW against rev-vdW-DF2": {"on_each_member's_sign": {"agree": 4, "disagree": 0}, "on_each_pair's_order": {"agree": 5, "disagree": 0, "too_close_to_tell": 1}, "mean_difference": 0.095, "mean_absolute_difference_as_percent_of_the_mean_size": 15.8, "mean_absolute_difference_in_changes_between_members_as_percent_of_their_mean_size": 16.2}, "RPBE against rev-vdW-DF2": {"on_each_member's_sign": {"agree": 4, "disagree": 0}, "on_each_pair's_order": {"agree": 4, "disagree": 0, "too_close_to_tell": 2}, "mean_difference": 0.102, "mean_absolute_difference_as_percent_of_the_mean_size": 18.7, "mean_absolute_difference_in_changes_between_members_as_percent_of_their_mean_size": 46.3}}}]}